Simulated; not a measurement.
{"formula": "YMnPd6", "space_group": "P4/mmm", "property": "altermagnetism and spin splitting", "method": {"name": "r²SCAN", "program": "dft", "known_error": "Its classing of a given order agreed with a second analysis for all 137 antiferromagnets in our tests, so it is as sure as the calculated order and structure."}, "notes": ["The remaining notes are on the crystal's structure and ground state.", "r²SCAN can give a metal moments that are too large, or that the real one lacks, and can choose the wrong order."], "values": {"is_altermagnet": false, "largest_spin_moment_within_a_sphere_μB": 4.21}, "structure": {"cell": {"a": 4.023, "c": 7.936}, "sites": [["Y", "1a", 0, 0, 0], ["Mn", "1b", 0, 0, 0.5], ["Pd", "1c", 0.5, 0.5, 0], ["Pd", "1d", 0.5, 0.5, 0.5], ["Pd", "4i", 0, 0.5, 0.2636]], "relaxed_in": "r²SCAN", "starting_structure": "a calculated one from the Alexandria database"}, "ground_state": {"method": "r²SCAN", "program": "dft", "energy_above_hull_meV_per_atom": 23, "magnetic_order": "antiferromagnetic"}, "notes_on_the_results": {"notes": ["In the calculated order, spins are parallel out to 5.69 Å, and opposed in all of the Mn–Mn pairs at 7.94 Å and in none at 8.05 Å. The real crystal's pattern can be another.", "It isn't an altermagnet, since a translation takes one spin's atoms to the other's, which makes the two spins' bands the same at every k-point. None of the orders that were searched is one."]}}